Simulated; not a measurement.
{"formula": "ScNbPt2Sn2", "space_group": "Pmn2_1", "property": "Seebeck coefficient against doping and temperature", "of": {"carriers": "holes"}, "method": {"name": "Boltzmann equation at a constant relaxation time, on HSE06's bands with spin–orbit coupling, as our own script fitted them to its levels and r²SCAN's", "program": "The DFT code and BoltzTraP2 26.3.1", "known_error": "In our tests on 16 doped crystals with gaps under 1 eV in r²SCAN, it missed 66 measured coefficients by 20 μV/K in the median, and nine in ten by under 70. Our checks add no k-points between the lines that a note describes, so a value can occasionally be off by several times what they show, above all where many bands cross near an edge, as in a supercell."}, "notes": ["In an intermetallic compound of a transition metal, HSE06 can make the gap far too wide.", "Each mass is that of one parabolic band with as many holes and the same conductivity or Seebeck coefficient. Those are of the holes alone, and count the undoped crystal's own among them.", "While one sign of carrier conducts, the coefficient depends on how the relaxation time changes with energy, and not on its length. The second set of values has scattering in proportion to the density of states, which in doped crystals missed measurements by more, nearly always falling short, and sometimes had the wrong sign.", "The highest power factor is sought among the dopings of 10¹⁷ to 10²¹ per cm³ that give the coefficient the carriers' own sign, and leave the Fermi level within 0.5 eV of the gap.", "Doping only moves the Fermi level in the static crystal's bands, which is crude at 10²¹ per cm³. Phonon drag and polarons are left out, and whether the crystal can be so doped or so heated isn't calculated.", "The remaining notes are on the crystal's structure and ground state.", "In an intermetallic compound, boride, carbide or silicide of a transition metal, the gap in r²SCAN can be too wide as well as too narrow."], "caution": "Some of these results are doubtful; see the notes after them.", "values": {"net_doping_per_cm3": [1e+18, 1e+19, 1e+20, 1e+21], "seebeck_coefficient_microvolt_per_K": {"300 K": [539, 342, 152, 26], "600 K": [607, 410, 214, 61], "900 K": [276, 445, 260, 97]}, "seebeck_coefficient_with_scattering_by_density_of_states_microvolt_per_K": {"300 K": [500, 304, 128, -8], "600 K": [575, 378, 184, 7], "900 K": [349, 408, 217, 32]}, "seebeck_coefficient_by_axis_microvolt_per_K": {"a": {"300 K": [539, 342, 151, 16], "600 K": [604, 406, 210, 47], "900 K": [391, 441, 251, 86]}, "b": {"300 K": [495, 299, 124, 86], "600 K": [611, 421, 240, 133], "900 K": [-82, 473, 321, 158]}, "c": {"300 K": [544, 347, 157, 39], "600 K": [616, 420, 225, 79], "900 K": [108, 450, 274, 108]}}, "conductivity_over_relaxation_time_1e18_per_ohm_m_s": {"300 K": [0.03, 0.3, 2.9, 18], "600 K": [0.027, 0.27, 2.6, 18], "900 K": [0.047, 0.23, 2.2, 16]}, "conductivity_over_relaxation_time_by_axis_1e18_per_ohm_m_s": {"a": {"300 K": [0.066, 0.66, 6.5, 36], "600 K": [0.058, 0.58, 5.6, 34], "900 K": [0.09, 0.49, 4.7, 31]}, "b": {"300 K": [0.0032, 0.031, 0.24, 2.5], "600 K": [0.0024, 0.024, 0.22, 2.8], "900 K": [0.008, 0.025, 0.24, 2.8]}, "c": {"300 K": [0.021, 0.21, 2.1, 16], "600 K": [0.02, 0.2, 1.9, 16], "900 K": [0.044, 0.18, 1.8, 15]}}, "undoped_seebeck_coefficient_microvolt_per_K": {"600 K": 9, "900 K": -5}, "undoped_seebeck_coefficient_with_scattering_by_density_of_states_microvolt_per_K": {"600 K": 103, "900 K": 136}, "undoped_seebeck_coefficient_by_axis_microvolt_per_K": {"a": {"600 K": 271, "900 K": 173}, "b": {"600 K": -603, "900 K": -358}, "c": {"600 K": -270, "900 K": -208}}, "undoped_conductivity_over_relaxation_time_1e18_per_ohm_m_s": {"600 K": 0.0014, "900 K": 0.041}, "undoped_conductivity_over_relaxation_time_by_axis_1e18_per_ohm_m_s": {"a": {"600 K": 0.0023, "900 K": 0.069}, "b": {"600 K": 0.00036, "900 K": 0.0095}, "c": {"600 K": 0.0014, "900 K": 0.044}}, "undoped_carriers_of_each_sign_per_cm3": {"600 K": 2.6e+16, "900 K": 9.1e+17}, "fermi_level_below_the_valence_band_top_eV": {"300 K": [-0.1, -0.04, 0.04, 0.25], "600 K": [-0.25, -0.13, 0.0, 0.24], "900 K": [-0.39, -0.24, -0.05, 0.21]}, "conductivity_mass_in_electron_masses": {"300 K": [0.94, 0.94, 0.96, 1.5], "600 K": [1.1, 1.1, 1.1, 1.6], "900 K": [1.2, 1.2, 1.3, 1.7]}, "seebeck_mass_in_electron_masses": {"300 K": [1.4, 1.4, 1.3, 0.86], "600 K": [1.2, 1.2, 1.2, 1.0], "900 K": [1.2, 1.2, 1.1, 1.2]}, "highest_power_factor_over_relaxation_time_1e10_W_per_m_K2_s": {"300 K": 6.8, "600 K": 12, "900 K": 18}, "doping_at_that_power_factor_per_cm3": {"300 K": 9e+19, "600 K": 2e+20, "900 K": 3e+20}, "seebeck_coefficient_at_that_power_factor_microvolt_per_K": {"300 K": 164, "600 K": 173, "900 K": 171}, "gap_of_these_bands_eV": 0.88}, "structure": {"cell": {"a": 4.45, "b": 8.914, "c": 6.298}, "sites": [["Sc", "2a", 0, 0.1229, 0], ["Nb", "2a", 0, 0.6254, 0.009], ["Pt", "2a", 0, 0.3842, 0.2664], ["Pt", "2a", 0, 0.865, 0.2437], ["Sn", "2a", 0, 0.1219, 0.4953], ["Sn", "2a", 0, 0.6292, 0.5146]], "relaxed_in": "r²SCAN", "starting_structure": "a calculated one from the Open Quantum Materials Database"}, "ground_state": {"method": "r²SCAN", "program": "dft", "energy_above_hull_meV_per_atom": 14, "magnetic_order": "none"}, "notes_on_the_results": {"notes": ["The bands are r²SCAN's, corrected by a fit to HSE06's own levels at 50 k-points. Near the edges the fit misses a point that is left out of it by about 7 meV, on average.", "The bands have a gap of 0.88 eV, against a gap of 0.58 eV in r²SCAN with spin–orbit coupling. HSE06 was made self-consistent on a thin k-mesh, which can widen a narrow gap by about 0.05 eV.", "Within 0.3 eV of their top, the valence bands have maxima at the zone-boundary point k = (0, 0.5, 0) (one valley) and at Γ (one valley, 0.26 eV lower). Here k is in the reciprocal axes of the conventional cell. Valleys with a barrier of under 15 meV between them count as one. Where two bands cross, the interpolation can make the crossing look like a valley.", "The sums count the calculated bands' states within 1.2 eV of the band edges, with BoltzTraP2's limit on the Fermi function's argument (fd._FD_XMAX) set to 60. For the second set, our script finds the mean squared velocity at each energy in bins of 0.005 meV, on up to eight randomly shifted k-meshes.", "BoltzTraP2 interpolated the bands from 441 k-points that symmetry leaves distinct, and misses further points near the edges by about 1 meV. The crystal's lattice planes lie up to 8.9 Å apart, so each k-point near a band edge was put on a line of 12 across the zone, at right angles to those planes. As a check, the sums were repeated with lines of half as many, and with a Fourier series that is smoother from one line to the next, each time with other random shifts. That changes the given tables of Seebeck coefficients and conductivities by 3% or less, with a coefficient's size taken as at least 86 μV/K and at most 500.", "The undoped crystal's own electrons and holes change the coefficient by 10 μV/K or more up to 10¹⁹ per cm³ at 900 K, and the second set's often at heavier doping and lower temperature too. Those values hang on the gap, and on giving electrons and holes the same relaxation time.", "The undoped values hang on the gap, and the coefficient above all on the assumption that electrons and holes have the same relaxation time. At 900 K the two sets disagree even in its sign, so the bands alone don't settle it. At 600 K they hold only for a perfect crystal, since a real one's defects can outnumber so few carriers. At 300 K so few carriers cross the gap that they aren't given.", "The values without an axis are for grains of all orientations side by side. It can conduct under 5% as well along b as it does at best, so the coefficient there is of little use, and a few carriers of the other sign can set it.", "The remaining notes are on the crystal's structure and ground state.", "The crystal lies 14 meV per atom above another structure of this formula, one from our own calculations in space group I-42d."]}, "run_times": {"this_property": ["r²SCAN+SOC single point with band energies, 7 runs (12 atoms, 80 k-points): from 21 s (bands at 8 k-points) to 63 s (bands at 81 k-points) on 16 vCPUs, summing to 4.4 min.", "Gaussian-process model of a hybrid's correction to the bands, 4 runs: 1 to 3 s each on 4 vCPUs (AMD EPYC), summing to 9 s.", "HSE06+SOC single point with band energies, 4 runs (12 atoms, 18 k-points, light settings): from 61 s to 94 s (both of those: bands at 9 k-points) on 32 vCPUs (AMD EPYC), summing to 5.4 min.", "r²SCAN+SOC single point with band energies, 3 runs (12 atoms, 80 k-points): from 91 s (bands at 80 k-points) to 96 s (bands at 79 k-points) on 16 vCPUs (Intel Xeon), summing to 4.7 min.", "BoltzTraP2, band interpolation and Boltzmann transport, 3 runs (12 atoms, 28 bands): from 30 s (441 irreducible k-points) to 35 s (326 irreducible k-points) on 4 vCPUs (AMD EPYC), summing to 97 s.", "BoltzTraP2, band interpolation and search for valleys (12 atoms, 28 bands, 209 irreducible k-points): 6 s on 4 vCPUs (AMD EPYC).", "Together these used 5.4 vCPU-hours."]}}